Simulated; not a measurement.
{"formula": "V12GaSi3", "space_group": "Pmmm", "property": "electric field gradients and quadrupole couplings", "method": {"name": "r²SCAN", "program": "dft", "known_error": "In our tests on 74 crystals, none a known magnet or with a U, 83 quadrupole couplings lay typically 10% from the measured ones, but small ones can be far off, and in four salts with nearly degenerate d orbitals Fe's Mössbauer splittings were mostly 1.6 to 3 times too large."}, "notes": ["The gradients are for atoms at rest. Vzz is the tensor's principal value of largest size. A coupling is the size of eQVzz/h, for the isotope's tabulated quadrupole moment Q (Stone, IAEA, INDC(NDS)-0833, 2021). A site's number counts its element's sites in the structure's order.", "The gradients are those of the magnetic state, whose order, uneven filling of the orbitals or slight distortion can give a site a gradient or an asymmetry that the structure's symmetry forbids. Where it makes a site's atoms differ, the largest is given. An NQR line leaves out the hyperfine field of that order, which would split it."], "caution": "Some of these results are doubtful; see the notes after them.", "values": {"sites": {"V1": {"Vzz_1e21_V_per_m2": 3.49, "asymmetry": 0.05, "isotope": "51V", "quadrupole_coupling_size_MHz": 4.38, "highest_NQR_line_MHz": 0.939}, "V2": {"Vzz_1e21_V_per_m2": 2.7, "asymmetry": 0.34, "isotope": "51V", "quadrupole_coupling_size_MHz": 3.39, "highest_NQR_line_MHz": 0.718}, "V3": {"Vzz_1e21_V_per_m2": 2.93, "asymmetry": 0.28, "isotope": "51V", "quadrupole_coupling_size_MHz": 3.68, "highest_NQR_line_MHz": 0.782}, "V4": {"Vzz_1e21_V_per_m2": 3.07, "asymmetry": 0.01, "isotope": "51V", "quadrupole_coupling_size_MHz": 3.86, "highest_NQR_line_MHz": 0.828}, "V5": {"Vzz_1e21_V_per_m2": 2.78, "asymmetry": 0.21, "isotope": "51V", "quadrupole_coupling_size_MHz": 3.49, "highest_NQR_line_MHz": 0.745}, "Ga": {"Vzz_1e21_V_per_m2": -0.85, "asymmetry": 0.99, "isotope": "69Ga", "quadrupole_coupling_size_MHz": 3.52, "highest_NQR_line_MHz": 2.03}, "Si1": {"Vzz_1e21_V_per_m2": -0.5, "asymmetry": 0.45}, "Si2": {"Vzz_1e21_V_per_m2": -0.03}}}, "structure": {"cell": {"a": 4.693, "b": 4.702, "c": 9.391}, "sites": [["V", "2i", 0.2428, 0, 0], ["V", "2j", 0.2508, 0, 0.5], ["V", "2r", 0, 0.5, 0.1276], ["V", "2r", 0, 0.5, 0.3734], ["V", "4v", 0.5, 0.2462, 0.2546], ["Ga", "1f", 0.5, 0.5, 0], ["Si", "1h", 0.5, 0.5, 0.5], ["Si", "2q", 0, 0, 0.2508]], "relaxed_in": "r²SCAN", "starting_structure": "a calculated one from the Alexandria database"}, "ground_state": {"method": "r²SCAN", "program": "dft", "energy_above_hull_meV_per_atom": 14, "magnetic_order": "ferromagnetic"}, "notes_on_the_results": {"notes": ["By Löwdin's projections, Ga's p orbital along the axis of Vzz holds 0.99 electrons, and the two across it 0.98 each on average. These counts move charge from anions to cations, so they compare only between sites with like neighbours, and to about 0.03 electron. In our tests an imbalance of under 0.2 electron followed the gradient poorly.", "At V1, V2, V3, V4, V5, Si1 and Si2, a coarser mesh of k-points may change the gradient by up to a quarter, or by 0.04 × 10²¹ V/m² where it is small.", "At Si2 the asymmetry comes out as 0.69. Only Vzz is given as a value, and it shows only that the gradient is near zero, since in a metal so small a one may be mostly the k-mesh's noise.", "Where the asymmetry is near 1, Vzz's sign and axis say little.", "The remaining notes are on the crystal's structure and ground state.", "DFT often gives a metal weak moments that the real one lacks, so this one's may not be real."]}, "run_times": {"this_property": ["r²SCAN single point with electric field gradients, 2 runs (16 atoms, spin-polarised): 55 s (448 k-points) and 97 s (900 k-points) on 16 vCPUs (AMD EPYC).", "r²SCAN single point (16 atoms, 448 k-points, spin-polarised): 70 s on 16 vCPUs (AMD EPYC).", "Together these used 59 vCPU-minutes."]}}